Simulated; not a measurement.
{"formula": "Cu3Au2Si", "space_group": "Cm", "property": "Mössbauer parameters", "of": {"nucleus": "197Au"}, "method": {"name": "r²SCAN", "program": "dft", "known_error": "Those of linear gold(I) were 11 to 38% too small, and those of square-planar gold(III) up to 1.9 mm/s off, most of all where the measured one is near zero."}, "notes": ["Spin–orbit coupling is left out, which can move the gradients at and beside Au. In our tests it moved some heavy elements' by next to nothing, and Bi's in Bi₂Se₃ by over half.", "Where the asymmetry is near 1, the signs and Vzz's axis say little."], "caution": "The crystal's structure or ground state is in some doubt; see the notes after the results.", "values": {"sites": {"Au1": {"isomer_shift_mm_per_s": null, "quadrupole_splitting_mm_per_s": -0.49, "Vzz_1e21_V_per_m2": -4.59, "asymmetry": 0.09, "Vzz_axis": "towards a neighbouring Cu"}, "Au2": {"isomer_shift_mm_per_s": null, "quadrupole_splitting_mm_per_s": -0.92, "Vzz_1e21_V_per_m2": -7.57, "asymmetry": 0.95, "Vzz_axis": "at 29° to its shortest bond (to Cu)"}}}, "structure": {"cell": {"a": 8.694, "b": 3.743, "c": 5.74, "beta": 115.34}, "sites": [["Cu", "2a", 0, 0, 0], ["Cu", "2a", 0.0383, 0, 0.4626], ["Cu", "2a", 0.3605, 0, 0.154], ["Au", "2a", 0.6512, 0, 0.8306], ["Au", "2a", 0.7212, 0, 0.3599], ["Si", "2a", 0.3405, 0, 0.703]], "relaxed_in": "r²SCAN", "starting_structure": "a calculated one from the Alexandria database"}, "ground_state": {"method": "r²SCAN", "program": "dft", "energy_above_hull_meV_per_atom": 92, "magnetic_order": "none"}, "notes_on_the_results": {"notes": ["The parameters are for atoms at rest. Velocities are for the γ ray of 77.3 keV. The splitting has the sign of eQVzz, for the ground level's tabulated quadrupole moment Q of +547 mb (Stone, IAEA, INDC(NDS)-0833, 2021). A site's number counts its element's sites in the structure's order.", "At Au1 the isomer shift comes out as +1.79 mm/s.", "At Au2 the isomer shift comes out as +2.27 mm/s.", "By Löwdin's projections in the DFT code, Au1's d orbitals hold 9.66 electrons, and dxy + dx²−y² − (dxz + dyz)/2 − dz² is +0.06, with z along the axis of Vzz; Au2's d orbitals hold 9.67 electrons, and dxy + dx²−y² − (dxz + dyz)/2 − dz² is −0.04, with z along the axis of Vzz. These counts move charge from anions to cations, so they compare only between sites with like neighbours, and to about 0.03 electron. A positive imbalance makes Vzz more positive, but uneven p orbitals, which aren't counted, often outweigh it.", "The isomer shift is against a source in Pt, from the density at the nucleus by a straight line that is fitted to the measured shifts of 12 sites. It misses those by nearly a fifth of their range, so the shift isn't given as a value.", "The remaining notes are on the crystal's structure and ground state.", "The crystal's relaxation moved far from the starting structure."]}, "run_times": {"this_property": ["r²SCAN single point with electric field gradients (6 atoms, 5,082 k-points): 43 s on 16 vCPUs (Intel Xeon).", "r²SCAN single point with electric field gradients on a coarser k-mesh as a check (6 atoms, 2,112 k-points): 75 s on 4 vCPUs (Intel Xeon).", "r²SCAN single point (6 atoms, 980 k-points): 85 s on 4 vCPUs (Intel Xeon).", "Together these used 22 vCPU-minutes."]}}